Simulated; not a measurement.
{"formula": "Y3Ir2Ge2", "space_group": "Pbcm", "property": "orbital make-up of the electronic states", "method": {"name": "r²SCAN, with Löwdin's projections of the states", "program": "our DFT code", "known_error": "In our tests on 61 crystals, our DFT code and VASP agreed within 0.05 eV on a centre and 1 point on a share nine times in ten, but another choice of orbitals often changes a share by 10 to 60% of itself, and typically moves a centre by 0.1 eV, or by 0.3 for an early metal's d and 0.7 for a metal's p."}, "notes": ["Our DFT code projects the states on free atoms' orbitals, made orthogonal by Löwdin's method, and our own script averages over energy, so counts and shares are approximate.", "A shell's centre is the mean energy of the middle 80% of its filled states, over all its element's atoms, and its marks are the means around their 10% and 90% points. Its count includes its share of the bonds, so a formally empty shell has one too.", "Energies are from the Fermi level, and states are counted down to −12 eV, or −17 for Y 4d, Ge 4s and Ge 4p. A shell may have gaps between its marks, so its centre is a mean and needn't be a level. Weight in a distant band can pull a mark far out, and the centre too.", "Densities of states are of both spins, and are converged to about 5%, except beside narrow peaks and in dips. Those at the Fermi level are averaged over about 0.1 eV, so beside a steep edge they take in its tail.", "The rest of the states lies in shells that aren't named, such as most elements' outer s, or in no orbital, as between the atoms. Most metals' empty p shells aren't projected on, so their neighbours' counts and shares take in part of that weight.", "The d shell of Y is wide enough to take in part of the neighbours' states, so its weight in the filled states and at the Fermi level can be too high.", "These states are calculated without spin–orbit coupling, which would split Ir 5d."], "caution": "The crystal's structure or ground state is in some doubt; see the notes after the results.", "values": {"filled_shells": {"Y 4d": {"electrons_per_atom": 2.0, "centre_eV": -2.58, "lower_mark_eV": -6.6, "upper_mark_eV": -0.4}, "Ir 5d": {"electrons_per_atom": 8.1, "centre_eV": -3.02, "lower_mark_eV": -4.7, "upper_mark_eV": -1.5}, "Ge 4s": {"electrons_per_atom": 1.3, "centre_eV": -9.35, "lower_mark_eV": -10.4, "upper_mark_eV": -5.4}, "Ge 4p": {"electrons_per_atom": 3.1, "centre_eV": -3.29, "lower_mark_eV": -5.5, "upper_mark_eV": -0.9}}, "states_at_the_fermi_level_per_eV_per_atom": 0.49, "mean_states_per_eV_per_atom_in_ranges_from_the_fermi_level": {"−1.5 to 0 eV": 0.5, "−0.3 to 0 eV": 0.49, "0 to 0.3 eV": 0.58, "0 to 1.5 eV": 0.7}, "shares_at_the_fermi_level_percent": {"Y 4d": 53, "Ir 5d": 16, "Ge 4p": 15, "Ge 4s": 1, "the rest": 16}, "states_at_the_fermi_level_per_eV_per_atom_of_its_element": {"Y 4d": 0.6, "Ir 5d": 0.27, "Ge 4s": 0.017, "Ge 4p": 0.25}}, "structure": {"cell": {"a": 5.649, "b": 7.857, "c": 13.219}, "sites": [["Y", "4d", 0.1189, 0.2424, 0.25], ["Y", "8e", 0.3579, 0.6039, 0.103], ["Ir", "8e", 0.1492, 0.5291, 0.5898], ["Ge", "4c", 0.1116, 0.25, 0], ["Ge", "4d", 0.3714, 0.8887, 0.25]], "relaxed_in": "r²SCAN", "starting_structure": "a calculated one from the Alexandria database"}, "ground_state": {"method": "r²SCAN", "program": "our DFT code", "energy_above_hull_meV_per_atom": 0, "magnetic_order": "ferromagnetic", "kind_of_order_is_decided_in_this_method": false}, "notes_on_the_results": {"notes": ["Within 1.5 eV of the Fermi level the density of states, per eV and atom and averaged over about 0.1 eV, is highest (0.81) at +0.40 eV. Within 1.5 eV of the Fermi level it is lowest (0.34) at −0.50 eV.", "The remaining notes are on the crystal's structure and ground state.", "The magnetic order is undecided, since a rougher run with opposed spins, which are slight within the atomic spheres, ended near or below parallel spins and wasn't followed up. DFT often gives a metal weak moments that the real one lacks, so this one's may not be real."]}, "run_times": {"this_property": ["Our DFT code, r²SCAN single point with density of states (28 atoms, 105 k-points, 540-point k-mesh for the density of states, spin-polarised): 5.9 min on 16 vCPUs (Intel Xeon)."]}}